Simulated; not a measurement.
{"formula": "MgHf2Pt2", "space_group": "P4/mbm", "property": "optical response and colour of a metal", "method": {"name": "r²SCAN", "program": "dft", "known_error": "In our tests on 21 metals, its reflectance near 633 nm missed the measured one by 4 percentage points in the median, but by 19 to 28 in copper, TiN and AuAl₂, and in an earlier test by 38 in VN."}, "notes": ["The spectrum is that of independent particles, without local fields or spin–orbit coupling. The free electrons' damping isn't calculated, but taken as 0.1 eV. The transitions between bands are smeared by 0.1 eV, and their lifetimes, which would smooth peaks and dips, are left out.", "A reflectance is a flat surface's at normal incidence, and the colour is that of its mirror reflection in daylight. They and ε are means over polarisations. The film is free-standing and has that mean ε, and the sunlight is AM1.5G. The sphere is far smaller than the wavelength, and a value for a range is a mean over photon energy. The dip is the lowest clear local minimum from 390 to 750 nm, and its place is only rough.", "The lowest plasmon is taken as the first energy at which ε₁ rises through zero with an ε₂ under 2, or under 5 if that zero is sharp. The strongest peak of energy loss can lie far higher. Over 8 eV ε₁ often grazes zero, so the plasmon can be many eV wide, and another zero could have counted. Its energy hasn't been tested against measurement."], "values": {"unscreened_plasma_energy_of_free_electrons_eV": 3.92, "least_unscreened_plasma_energy_over_polarisations_eV": 3.2, "polarisation_of_plasmon_and_onset": "along c", "lowest_plasmon_eV": 14.55, "interband_onset_eV": null, "reflectance_percent": {"450 nm": 48, "550 nm": 52, "633 nm": 54, "650 nm": 54}, "permittivity_at_633_nm": {"ε1": -0.76, "ε2": 14}, "dip_in_reflectance": {"wavelength_nm": 420, "reflectance_percent": 44}, "interband_ε2": {"0.5 eV": 70, "0.75 eV": 65, "1 eV": 35, "1.25 eV": 29, "1.5 eV": 22, "2 eV": 15, "3 eV": 13, "5 eV": 8.2}, "plasmonic_quality_−ε1/ε2_at_633_nm": 0.05, "colour_CIELAB": {"L*": 77, "a*": 0, "b*": 5, "C*": 5}, "sunlight_absorbed_by_an_opaque_piece_percent": 41, "daylight_through_a_10_nm_film_percent": 29, "width_of_hyperbolic_range_eV": 0.0, "absorption_of_a_small_sphere_in_water_um2_per_um3": {"400 to 700 nm": 17, "700 to 1350 nm": 5.8}, "mean_interband_ε2_from_800_to_2500_nm": 43}, "structure": {"cell": {"a": 7.583, "c": 3.315}, "sites": [["Mg", "2a", 0, 0, 0], ["Hf", "4h", 0.1642, 0.6642, 0.5], ["Pt", "4g", 0.366, 0.866, 0]], "relaxed_in": "r²SCAN", "starting_structure": "a calculated one, made by putting other elements into a structure from the Materials Project or the Crystallography Open Database and relaxing it with the learned potential PET-OMat"}, "ground_state": {"method": "r²SCAN", "program": "dft", "energy_above_hull_meV_per_atom": 42, "magnetic_order": "none"}, "notes_on_the_results": {"notes": ["The free electrons' plasma energy is 3.92 eV (3.2 across c and 5.1 along c). The plasmon is given for light polarised along c, where the crystal conducts best. That polarisation's ε₁ first rises through zero at 2.92 eV, but with an ε₂ of 8.1 that is too damped to count as a plasmon. The lowest zero that is sharp, or has little loss, is the plasmon at 14.55 eV.", "For light polarised along c, the ε₂ of the transitions between bands is already over 1 at 0.3 eV, the lowest energy that is looked at, so no onset is given. A clear window, in which it stays under 1 just above the plasmon, is looked for only where the plasmon lies under 5 eV.", "At 633 nm, by axis, ε is 5.5 + 15i across c and −13 + 13i along c. Depending on the polarisation, it reflects 45% across c and 72% along c, a contrast of 27 points.", "The absorption of a small sphere of it in water has no strong, clear peak between 0.5 and 5 eV, but rises to 50 μm² per μm³ by 5 eV. The sphere's plasmon needs ε₁ near −3.5 and a small ε₂.", "From 1.58 eV to 2.91 eV, ε₁ is negative for one polarisation and positive for another, and that is the widest of several such stretches. But to count as hyperbolic it has to be larger in size than ε₂ in both, and no such range is 0.05 eV wide. Within that stretch it comes nearest at 2.00 eV, where ε is 5.8 + 16i across c and −12 + 12i along c."]}, "run_times": {"this_property": ["r²SCAN single point with independent-particle optics (10 atoms, 288 k-points, 144-point k-mesh for the optics, 197 bands, k·p interpolation between the k-points): 2.6 min on 4 vCPUs (AMD EPYC)."]}}